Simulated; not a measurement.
{"formula": "Sr", "space_group": "Fm-3m", "property": "phonon-limited electrical resistivity", "method": {"name": "An attempt at harmonic phonons and their coupling to each spin's electrons by linear response in PBEsol, without spin–orbit coupling", "program": "dft", "known_error": "It leaves out magnons and disorder of the spins, and in our tests it gave 0.24 to 0.79 times the measured resistivities of seven magnets that are ordered at 300 K, and Fe's current a polarisation of 21%, against 77% measured in a film (arXiv:2412.20531)."}, "notes": ["It's in PBEsol since we don't run r²SCAN's linear response on magnets."], "caution": "The crystal's structure or ground state is in some doubt; see the notes after the results.", "values": {"resistivity_300K_microohm_cm": null}, "structure": {"cell": {"a": 6.116}, "sites": [["Sr", "4a", 0, 0, 0]], "relaxed_in": "r²SCAN", "starting_structure": "a measured one from the Crystallography Open Database"}, "measured": ["The measured resistivity is 13.2 μΩ cm, at 293 K (quoted by Wikipedia).", "A measured resistivity includes scattering by defects, and in a magnet by spins."], "ground_state": {"method": "r²SCAN", "program": "dft", "energy_above_hull_meV_per_atom": 0, "magnetic_order": "ferromagnetic", "kind_of_order_is_decided_in_this_method": false}, "notes_on_the_results": {"notes": ["No value is given. PBEsol loses its moments, so the response would be of another state than the ground state's. Either state may be the real one.", "The remaining notes are on the crystal's structure and ground state.", "The magnetic order is undecided, since no order with opposed spins was tried. DFT often gives a metal weak moments that the real one lacks, so this one's may not be real."]}, "run_times": {"this_property": ["PBEsol single point (1 atom, 6×6×6 k-mesh, spin-polarised): 4 s on 4 vCPUs (AMD EPYC).", "PBEsol relaxation, 3 runs (1 atom): from 6 s (12×12×12 k-mesh, spin-polarised, 5 steps) to 8 s (16×16×16 k-mesh, spin-polarised, 2 steps) on 4 vCPUs (AMD EPYC), summing to 20 s.", "Together these used 96 vCPU-seconds."]}}